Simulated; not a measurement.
{"formula": "Ca2Cu2Ag", "space_group": "P4/mbm", "property": "electric field gradients and quadrupole couplings", "method": {"name": "r²SCAN", "program": "dft", "known_error": "In our tests on 74 crystals, 83 quadrupole couplings of various elements lay typically 10% from the measured ones, and within 25% four times in five, though small ones can be far off."}, "notes": ["The gradients are for atoms at rest. Vzz is the tensor's principal value of largest size. A coupling is the size of eQVzz/h, for the isotope's tabulated quadrupole moment Q (Stone, IAEA, INDC(NDS)-0833, 2021)."], "caution": "Some of these results are doubtful; see the notes after them.", "structure": {"cell": {"a": 7.274, "c": 4.048}, "sites": [["Ca", "4g", 0.1802, 0.6802, 0], ["Cu", "4h", 0.3832, 0.8832, 0.5], ["Ag", "2b", 0, 0, 0.5]], "relaxed_in": "r²SCAN", "starting_structure": "a calculated one from the Alexandria database"}, "values": {"sites": {"Ca": {"Vzz_1e21_V_per_m2": 1.66, "asymmetry": 0.37, "isotope": "43Ca", "quadrupole_coupling_size_MHz": 1.64, "highest_NQR_line_MHz": 0.347}, "Cu": {"Vzz_1e21_V_per_m2": 4.11, "asymmetry": 0.0, "Vzz_axis": "along c", "isotope": "63Cu", "quadrupole_coupling_size_MHz": 21.8, "highest_NQR_line_MHz": 10.9}, "Ag": {"Vzz_1e21_V_per_m2": 8.24, "asymmetry": 0.0}}}, "ground_state": {"method": "r²SCAN", "program": "dft", "energy_above_hull_meV_per_atom": 82, "magnetic_order": "none"}, "notes_on_the_results": {"notes": ["By Löwdin's projections, Cu's d orbitals hold 9.79 electrons, and dxy + dx²−y² − (dxz + dyz)/2 − dz² is +0.01, with z along the axis of Vzz. These counts move charge from anions to cations, so they compare only between sites with like neighbours, and to about 0.03 electron. A positive imbalance makes Vzz more positive, but uneven p orbitals, which aren't counted, often outweigh it.", "At Ca and Ag, a coarser mesh of k-points may change the gradient by up to a quarter, or by 0.04 × 10²¹ V/m² where it is small."]}, "run_times": {"this_property": ["r²SCAN single point with electric field gradients, 2 runs (10 atoms): 7 s (882 k-points) and 12 s (1,792 k-points) on 16 vCPUs (AMD EPYC).", "r²SCAN single point (10 atoms, 400 k-points): 23 s on 4 vCPUs (AMD EPYC).", "Together these used 6.6 vCPU-minutes."]}}